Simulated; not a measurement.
{"what": "The least recoil energy that knocks MoBr off a surface, as in sputtering and in the ion step of plasma atomic layer etching", "surface": "bare Mo(110), then modified (added Br: 4 in the cell, or 4.8 per nm²)", "kick": "It's given to the group MoBr, led by its Mo, with ligands that it shared with its neighbours, along the outward normal. All its atoms get the same velocity, whereas a real collision usually hits one. Of a recoil of the Mo alone, only 55% would be the motion of the group as a whole, so its threshold could be quite different.", "series": "Other records change the material, its ending, the modifier, its coverage, the kicked atoms or the angle.", "method": "Born–Oppenheimer molecular dynamics in plane-wave PAW DFT, with r²SCAN in VASP, a cutoff of 400 eV and no dipole correction. It has a shifted 2×2 mesh, Gaussian smearing of 0.2 eV, whose free energy it follows, and the PAW files Br and Mo.", "search": "The kicked atoms are given one common velocity, and the rest start still, at 0 K. Velocity Verlet moves them on VASP's forces, with no thermostat and a time step that keeps each move under about 0.1 Å. As bonds stretch, the electrons are solved again from spin-polarised starts, and a lower state is taken. A trial near the threshold then goes back to about where that state became the lower. The energy that it still gains is added to the outward motion of the kicked atoms and their ligands. A trial ends once the leading atom has turned back, or has come clear, with whatever it carries, by 2.5 Å more than the covalent radii's sum and at least 4 Å, or by 0.8 Å less once it's over the whole slab and pulled by under 0.2 eV/Å. One that does neither in 1.6 ps or 700 steps, or that nears the slab's next image, counts as not leaving. One that is clear counts as leaving if it has energy to spare. That is its kinetic energy along the normal, less the binding that remains and the numerical drift of the total energy, of which a hot molecule, or one with atoms that weren't kicked, is charged only its rise's share. The binding comes from the slab and the fragment calculated apart, each neutral and as it stands. Kicks are tried until one that takes it off and one that doesn't lie within 6%. That assumes that a stronger kick never does less, which can fail where the atom runs into others or can take them with it. Where that seemed likely, a weaker kick was tried too.", "limits": "This is one site and one direction, and counts only the first flight. What leaves is taken to be neutral, and the electrons stay in their lowest state that was found. Their total spin is free to change, which a real flight may be too quick for, and would then cost more. There are no vibrations, which would spread the threshold, and no spin–orbit coupling, which would lower it for a heavy open-shell atom. It isn't the ion energy at which sputtering begins, since an ion passes on only part of its energy, and that has to be turned outwards.", "check_against_measurements": "Three thresholds in r²SCAN were checked against electron-beam damage. A threshold's largest part is the energy to free an atom, which was checked by 24 elements' cohesive energies, without zero-point or spin–orbit terms. In r²SCAN those are a mean of 0.36 eV (6%) off, and the differences between elements 0.51 eV (25%), of which 94% have the right sign. The three thresholds meet the marks that were set beforehand, but those differences miss theirs, of 20%, so a comparison between elemental solids is rough. Mo's own cohesive energy is 5.70 eV, 16.5% under the measured one (Kittel, 2005). Its bonds to other elements weren't checked.", "slab": "Mo₆₀Br₄, over 84 Å². The slab was cut from the bulk crystal, with 5 atomic layers. The lowest 2 are held at the bulk's places. The modified layer is the lowest, in r²SCAN+rVV10 in our DFT code, of those that learned potentials proposed after 8,213 trial structures. A plasma leaves a layer that is less ordered, and often thicker. Its lattice is r²SCAN+rVV10's, from our DFT code. Its free atoms were relaxed in r²SCAN in VASP, to a largest force of 0.02 eV/Å.", "threshold_in_r²SCAN": {"eV": 9.38, "between_eV": [9.128, 9.63], "found": "as the middle of those two kicks, to within 2.7%", "the_Mo_leaves_just_above_it_as": "MoBr", "ratio_to_the_frozen_removal_energy": 1.11}, "the_kicked_atoms": {"about": "In r²SCAN, before the kick. Bonds are judged by distance, up to 1.25 times the covalent radii's sum, but none is counted between a compound's cations, and only one for an H on a non-metal. Bader's charges scatter by about 0.1 e between like atoms.", "kicked_mass_Da": 175.9, "depth_of_the_Mo_under_the_highest_atom_Å": 2.13, "bonds_to_the_rest_Å": {"Mo–Mo": [2.63, 2.69, 2.7, 2.71, 2.71, 2.78, 3.09, 3.1, 3.12, 3.17], "Br–Mo": [2.65, 2.76]}, "bonds_within_the_group_Å": {"Mo–Br": [2.72]}, "Bader_charges_e": {"the_kicked_Mo": 0.11, "the_whole_group": -0.42, "mean_of_the_atoms_that_hold_it": {"Mo": 0.1}}}, "frozen_removal_energy": {"about": "The energy to take the kicked atoms far away with every atom frozen, theirs and the slab's, as single points on the r²SCAN structure. The slab and the free atoms are each neutral, and each the lowest that a few starting spins led to. The other methods start from r²SCAN's electronic states, and only rVV10 has long-range dispersion. Nothing relaxes, so it's more than a desorption energy.", "eV": {"r²SCAN": 8.43, "r²SCAN+rVV10": 9.04, "PBEsol": 10.03, "RPBE": 7.61}, "the_methods": "agree that it costs energy", "spread_eV": 2.42, "spread_%_of_r²SCAN's": 28.8, "moments_in_r²SCAN_μB": {"free MoBr": 5, "the slab that is left": 0.0}}, "trials_in_r²SCAN": [{"kick_eV": 9.128, "outcome": "the Mo turned back", "after_fs": 506, "steps_calculated": 102, "highest_rise_of_the_group's_centre_Å": 3.9, "gained_by_changes_of_spin_state_eV": 0.04, "drift_of_the_total_energy_%_of_the_kick": -0.2}, {"kick_eV": 9.63, "outcome": "MoBr leaves", "after_fs": 346, "steps_calculated": 77, "highest_rise_of_the_group's_centre_Å": 4.6, "kinetic_energy_along_the_normal_eV": 0.14, "binding_that_remains_eV": 0.14, "spare_eV": 0.01, "gained_by_changes_of_spin_state_eV": 0.04, "drift_of_the_total_energy_%_of_the_kick": -0.1}, {"kick_eV": 10.16, "outcome": "MoBr leaves", "after_fs": 285, "steps_calculated": 70, "highest_rise_of_the_group's_centre_Å": 4.8, "kinetic_energy_along_the_normal_eV": 0.61, "binding_that_remains_eV": 0.12, "spare_eV": 0.49, "gained_by_changes_of_spin_state_eV": 0.04, "drift_of_the_total_energy_%_of_the_kick": -0.1}, {"kick_eV": 12.1, "outcome": "MoBr leaves", "after_fs": 214, "steps_calculated": 68, "highest_rise_of_the_group's_centre_Å": 5.11, "kinetic_energy_along_the_normal_eV": 2.72, "binding_that_remains_eV": 0.11, "spare_eV": 2.62, "gained_by_changes_of_spin_state_eV": 0.02, "drift_of_the_total_energy_%_of_the_kick": -0.1}], "the_slowest_flight_that_left": {"about": "In r²SCAN, after the kick of 9.63 eV. The rise, the kinetic energy and the pull are along the normal, for the centre of mass of the kicked atoms with any ligands that hung on them, less any that have broken away. Their moment is that within the PAW spheres, which hold only part of it.", "columns": ["fs", "rise_Å", "kinetic_energy_eV", "the_cell's_potential_energy_eV", "pull_back_eV_per_Å", "moment_μB"], "rows": [[16.52, 0.52, 8.45, 1.17, 3.31, 0.0], [34.82, 1.05, 6.76, 2.73, 3.29, 0.0], [55.21, 1.57, 5.22, 4.02, 2.75, 2.59], [74.14, 2.0, 4.14, 4.9, 2.4, 3.16], [103.08, 2.56, 2.84, 6.04, 2.16, 3.51], [132.84, 3.04, 1.88, 6.79, 1.86, 3.75], [171.67, 3.52, 1.05, 7.6, 1.55, 3.96], [231.67, 4.03, 0.4, 8.2, 0.9, 4.06], [327.67, 4.52, 0.16, 8.13, 0.24, 4.08]], "hardest_pull_eV_per_Å": 3.31, "at_a_rise_of_Å": 0.52, "as_MoBr_comes_clear": {"angle_from_the_normal_deg": 29, "kinetic_energy_of_its_sideways_motion_eV": 0.04, "kinetic_energy_of_its_rotation_and_vibration_eV": 0.48, "kinetic_energy_of_the_slab_eV": 0.59, "largest_move_of_an_atom_of_the_slab_Å": 0.27}}, "tests_of_the_method": {"The frozen removal energy in r²SCAN on a shifted 4×4 mesh": {"eV": 8.42, "difference_eV": -0.01, "difference_%": -0.2}}, "structure": {"about": "In Å, with atoms counted from 0.", "cell": [[10.428, 0.0, 0.0], [-3.792, 8.044, 0.0], [0.0, 0.0, 24.9]], "symbols": ["Mo", "Mo", "Mo", "Mo", "Mo", "Mo", "Mo", "Mo", "Mo", "Mo", "Mo", "Mo", "Mo", "Mo", "Mo", "Mo", "Mo", "Mo", "Mo", "Mo", "Mo", "Mo", "Mo", "Mo", "Mo", "Mo", "Mo", "Mo", "Mo", "Mo", "Mo", "Mo", "Mo", "Mo", "Mo", "Mo", "Mo", "Mo", "Mo", "Mo", "Mo", "Mo", "Br", "Br", "Mo", "Mo", "Mo", "Mo", "Mo", "Mo", "Mo", "Mo", "Mo", "Mo", "Mo", "Mo", "Mo", "Mo", "Mo", "Mo", "Mo", "Mo", "Br", "Br"], "positions": [[-0.474, 4.692, 2.0], [0.0, 7.373, 2.0], [1.422, 0.67, 2.0], [1.896, 3.352, 2.0], [2.37, 6.033, 2.0], [4.266, 2.011, 2.0], [4.74, 4.692, 2.0], [5.214, 7.373, 2.0], [6.636, 0.67, 2.0], [7.11, 3.352, 2.0], [-2.844, 6.033, 2.0], [-0.948, 2.011, 2.0], [0.948, 5.362, 4.223], [5.214, 0.0, 4.223], [2.844, 1.341, 4.223], [3.318, 4.022, 4.223], [3.792, 6.703, 4.223], [5.688, 2.681, 4.223], [6.162, 5.362, 4.223], [0.0, 0.0, 4.223], [8.058, 1.341, 4.223], [-1.896, 4.022, 4.223], [-1.422, 6.703, 4.223], [0.474, 2.681, 4.223], [2.366, 6.033, 6.448], [6.638, 0.671, 6.451], [4.271, 2.008, 6.447], [4.737, 4.692, 6.451], [5.218, 7.373, 6.448], [7.105, 3.354, 6.447], [3.792, 6.703, 8.695], [8.065, 1.359, 8.668], [5.688, 2.681, 8.661], [6.157, 5.355, 8.691], [-0.007, -0.019, 8.668], [-1.891, 4.029, 8.692], [5.195, 7.437, 10.809], [-0.929, 1.947, 10.809], [7.119, 3.313, 10.812], [-2.853, 6.071, 10.812], [1.463, 0.664, 10.827], [-0.516, 4.699, 10.827], [-1.57, 3.373, 12.953], [2.518, 1.989, 12.953], [9.475, 2.011, 6.448], [13.748, -3.351, 6.451], [11.381, -2.014, 6.447], [11.847, 0.67, 6.451], [12.328, 3.351, 6.448], [14.214, -0.667, 6.447], [10.902, 2.681, 8.695], [15.175, -2.663, 8.668], [12.797, -1.341, 8.661], [13.266, 1.333, 8.691], [7.102, -4.04, 8.668], [5.219, 0.007, 8.692], [12.304, 3.415, 10.809], [6.181, -2.075, 10.809], [14.229, -0.709, 10.812], [4.257, 2.049, 10.812], [8.573, -3.358, 10.827], [6.594, 0.677, 10.827], [5.54, -0.649, 12.953], [9.628, -2.033, 12.953]], "held_atoms": [0, 1, 2, 3, 4, 5, 6, 7, 8, 9, 10, 11, 12, 13, 14, 15, 16, 17, 18, 19, 20, 21, 22, 23], "kicked_atoms": [41, 42], "direction_of_the_kick": [0, 0, 1], "moves_of_over_0.2_Å_by_the_end_of_the_trial_at_9.63_eV": {"Mo 39": [-0.1, 0.16, 0.08], "Mo 41": [-1.49, -1.78, 5.03], "Br 42": [1.2, 1.33, 4.07], "Mo 58": [0.06, 0.1, -0.18], "Br 62": [-0.21, -0.17, -0.06]}}, "run_times": ["r²SCAN relaxation in VASP (64 atoms): 746 s on 32 vCPUs (AMD EPYC).", "single point in VASP (r²SCAN), 7 runs (62 to 64 atoms): 154 to 1,088 s each on 32 vCPUs (AMD EPYC, Intel Xeon).", "single points of a free atom or molecule in VASP, in several spin states (r²SCAN), 4 runs (2 atoms): 258 to 549 s each on 16 vCPUs (AMD EPYC, Intel Xeon).", "a leg of a r²SCAN trajectory in VASP, 13 runs (64 atoms): 1,521 to 8,536 s each on 32 vCPUs (AMD EPYC, Intel Xeon).", "single points in VASP (r²SCAN, r²SCAN+rVV10, PBEsol, RPBE), 2 runs (62 to 64 atoms): 162 to 609 s each on 32 vCPUs (AMD EPYC).", "single points of a free atom or molecule in VASP, in several spin states (r²SCAN, r²SCAN+rVV10, PBEsol, RPBE) (2 atoms): 355 s on 16 vCPUs (AMD EPYC).", "r²SCAN single point in VASP, with Bader's charges by critic2 (64 atoms): 256 s on 32 vCPUs (AMD EPYC)."]}